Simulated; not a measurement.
{"formula": "BaBiCuSe3", "space_group": "P2_1/m", "property": "effective masses", "method": {"name": "r²SCAN+rVV10 without spin–orbit coupling or phonons, as the bare bands' conductivity masses, averaged over each edge's carriers at 300 K", "program": "The DFT code and BoltzTraP2 26.3.1", "known_error": "Without spin–orbit coupling, masses in compounds of Tl, Pb, Bi, Po or At can be far off, and in our tests on two lead chalcogenides were about four times the measured ones or more."}, "notes": ["A carrier's mass is the harmonic mean over directions.", "The distance to the next band is the least at one k-point, among the states within 0.1 eV of the edge.", "Spin–orbit coupling on its heavy atoms can change the masses markedly.", "Values are capped at 50 mₑ. A heavier mass is only rough, and the interpolation's noise can make it far too light.", "Coordinates of k are in the reciprocal axes of the conventional cell.", "The remaining notes are on the crystal's structure and ground state.", "The ground state's two gaps alone don't show whether spin–orbit coupling has inverted the bands.", "r²SCAN+rVV10 puts Cu's and Ag's filled d levels too high, so such a compound's gap is typically 0.6 to 1.1 eV too narrow, and can close.", "With spin–orbit coupling a gap in r²SCAN+rVV10 is usually too narrow, unless the bands are inverted, so it needn't be nearer the real one than the gap without."], "caution": "The crystal's structure or ground state is in some doubt; see the notes after the results.", "values": {"electron_mass_mₑ": 0.34, "electron_masses_by_direction_mₑ": {"along b": 0.16, "at 5° from a": 0.46, "at 5° from the normal to the ab plane": 8.2}, "electron_density_of_states_mass_mₑ": 0.85, "effective_density_of_conduction_states_at_300_K_per_cm3": 2e+19, "conduction_bottom_at": "zone-boundary point k = (0.5, 0, 0)", "distance_to_the_next_conduction_band_eV": 0.33, "hole_mass_mₑ": 1.4, "hole_masses_by_direction_mₑ": {"along b": 0.49, "at 14° from [10−1]": 34, "at 13° from [101]": "over 50"}, "hole_density_of_states_mass_mₑ": 4.2, "effective_density_of_valence_states_at_300_K_per_cm3": 2.2e+20, "valence_top_at": "zone-boundary point k = (0, 0, 0.5)", "distance_to_the_next_valence_band_eV": 0.17}, "structure": {"cell": {"a": 8.942, "b": 4.189, "c": 9.164, "beta": 104.28}, "sites": [["Ba", "2e", 0.1844, 0.25, 0.2452], ["Bi", "2e", 0.6685, 0.25, 0.1574], ["Cu", "2e", 0.0721, 0.25, 0.5795], ["Se", "2e", 0.1084, 0.25, 0.8645], ["Se", "2e", 0.5568, 0.25, 0.8248], ["Se", "2e", 0.7912, 0.25, 0.4789]], "relaxed_in": "r²SCAN+rVV10", "starting_structure": "a calculated one from the Alexandria database"}, "ground_state": {"method": "r²SCAN+rVV10", "program": "dft", "energy_above_hull_meV_per_atom": 14, "magnetic_order": "none"}, "notes_on_the_results": {"notes": ["Holes, whose edge lies at the zone-boundary point k = (0, 0, 0.5): 0.49 mₑ along b, 34.2 at 14° from [10−1] and 57 at 13° from [101], with a harmonic mean of 1.44. Their density-of-states mass, with all bands and valleys, is 4.20 mₑ. At the edge's own wavevector, the next band lies 0.34 eV lower. Among the states within 0.1 eV of the edge, that vertical distance falls to about 0.17 eV.", "The remaining notes are on the crystal's structure and ground state.", "The crystal lies 14 meV per atom above another structure of this formula, one built by analogy with a form of BaLaCuSe₃, in space group Pnma."]}, "run_times": {"this_property": ["r²SCAN+rVV10 single point with band energies, 6 runs (12 atoms, 72 k-points): from 11 s (bands at 48 k-points) to 38 s (bands at 320 k-points) on 16 vCPUs (AMD EPYC), summing to 2.6 min.", "r²SCAN+rVV10 single point with band energies (12 atoms, 72 k-points, bands at 1 k-point): 27 s on 4 vCPUs (AMD EPYC).", "BoltzTraP2, band interpolation and Boltzmann transport (12 atoms, 4 bands, 670 irreducible k-points): 21 s on 4 vCPUs (AMD EPYC).", "Together these used 45 vCPU-minutes."]}}